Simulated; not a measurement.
{"material": "amorphous SiO₂/largely crystalline HfO₂ with an oxide layer of 50% Ag and 50% Tl", "family": "dipole layers between amorphous silica and largely crystalline hafnia", "design": {"dopant": "Ag", "codopant": "Tl", "share": 50}, "added_cations_1e14_per_cm2": {"Ag": 3.63, "Tl": 3.63}, "method": "Learned potentials made this structure. NEP89 quenched the two films, and PET-MAD relaxed them, and then, with every mass set to 25 u, melted the middle of the stack at 5000 K, held it at 3200 K for 4.5 ps, cooled it to 1400 K in 9 ps and then to 100 K, and relaxed it. r²SCAN at 500 eV (PAW, Γ point, dipole correction) then relaxed it for up to 12 steps, towards 0.12 eV/Å. Atoms tagged 0 stayed where the potentials put them, and those tagged 2 moved as one body. The undoped stacks' and crystalline oxides' values were calculated beforehand in the DFT code, with the same PAW files. A threshold shift is the vacuum step of a blank, which is the same stack with a layer of HfO₂, less this stack's.", "check_against_measurements": "This method missed its check: for six elements, differences between mean shifts were 0.32 V off, where 0.25 was allowed and predicting no change gives 0.44. That supports a large change's direction, and not its size. The other quantities are unchecked. No measured shift was compared for Ag. No measured shift was compared for Tl.", "limits": "There is no silicon channel, gate metal or fixed charge, and the layer was put at the interface by hand. The potentials have no explicit long-range electrostatics. PET-MAD's energies favour large dipoles more than r²SCAN's do, so it probably exaggerates differences between layers. The slab's free faces can set its gap. The melt's height is fixed by an assumed volume for each oxide, which the added thickness mostly repeats.", "note": "This is one small glass. Its step scatters from glass to glass by 0.6 to 1.2 V, depending on the layer, so only the mean of many is a prediction. A state's shares are as the DFT code divides it among the atoms, and another division would give other shares.", "zero_of_the_shifts": "The blank only adds HfO₂ to HfO₂, which should shift nothing, yet its vacuum step lies 0.26 ± 0.05 V from that of the stack with no layer, for an unknown cause. So the zero of these shifts is unsure by about that much, and those from the blank were mostly more negative than the measured ones.", "threshold_shift_of_all_cells_V": {"mean": -0.949, "standard_error": 0.081, "cells": 123, "mean_from_the_stack_with_no_layer": -0.672}, "r2SCAN": {"vacuum_step_hafnia_less_silica_eV": -0.184, "slab_gap_eV": 2.341, "highest_filled_state_shares": {"O": 0.44, "Si": 0.02, "Hf": 0.0, "Ag": 0.49, "Tl": 0.05}, "lowest_empty_state_shares": {"O": 0.3, "Si": 0.02, "Hf": 0.03, "Ag": 0.42, "Tl": 0.24}, "threshold_shift_V": -1.336, "largest_force_left_eV_per_angstrom": 0.1, "dopants": {"Ag": {"effective_coordination_number": 2.95, "oxygen_bond_angstrom": 2.339, "share_of_its_oxygens_on_Si": 0.64, "share_of_its_oxygens_on_Hf": 0.36}, "Tl": {"effective_coordination_number": 3.16, "oxygen_bond_angstrom": 2.523, "share_of_its_oxygens_on_Si": 0.46, "share_of_its_oxygens_on_Hf": 0.54}}, "Si_O_Si_bridges": 45, "oxygens_on_one_Si": 6, "O_O_bonds": 0}, "structure_from_the_learned_potentials": {"cell_angstrom": [10.5, 10.5, 29.0], "elements": "O Si O Si O O O Si O O Si Si O O Si Si O Si O Si O O O O O O Si O O Si Si O Si O O O O O O O O O Si O Si Si Si Si O O O O O O O O Si Si O O O O Si Si O O Si O O O O Si O O Hf O Hf O O O O O O O Hf Hf O Hf O O O O O O O O O O O Hf O Hf O O O Hf Hf O Hf O Hf O O O O Hf O O O O O Hf Hf Hf O Hf O Hf O O O O O Hf Hf O Hf Hf Hf O Hf O Hf O Ag Ag O O O Tl Ag Tl Tl Tl Ag O", "tags": "100110101110011100010110001110011100100000011001011110001000101100111110121121111111111222122111222222212111222122212121222111112221211222211122111111111111", "positions_angstrom": [[9.456, 0.664, 12.452], [8.084, 5.656, 6.662], [2.458, 1.23, 7.858], [0.216, 1.582, 11.891], [4.156, 6.363, 10.026], [4.621, 7.228, 5.567], [2.486, 2.873, 9.945], [8.967, 0.831, 7.246], [4.956, 6.556, 12.488], [6.042, 8.064, 10.52], [2.795, 3.042, 11.566], [7.81, 8.662, 6.864], [7.625, 8.585, 8.497], [8.393, 6.77, 10.74], [4.656, 7.462, 11.141], [6.706, 9.232, 9.676], [8.011, 5.58, 8.29], [2.859, 3.557, 5.829], [8.404, 7.239, 6.335], [8.532, 6.672, 12.363], [5.014, 1.647, 7.305], [9.91, 7.398, 12.827], [9.871, 2.954, 11.98], [6.356, 9.006, 6.232], [0.539, 3.223, 8.027], [4.599, 8.04, 8.03], [5.966, 2.459, 11.36], [9.211, 4.422, 10.158], [7.312, 7.257, 13.204], [5.016, 5.669, 5.981], [3.93, 6.607, 8.457], [7.598, 10.144, 10.696], [1.224, 7.371, 9.325], [2.536, 4.526, 12.046], [9.648, 1.973, 6.298], [4.716, 5.544, 7.559], [9.93, 9.128, 10.918], [10.43, 6.488, 9.014], [6.643, 5.344, 5.897], [5.637, 10.237, 8.82], [2.336, 6.854, 8.214], [2.965, 3.714, 7.441], [6.07, 1.26, 8.452], [7.082, 3.639, 11.54], [5.829, 6.94, 13.814], [10.417, 3.417, 6.508], [4.815, 8.59, 6.501], [0.447, 8.3, 11.924], [9.85, 0.458, 8.541], [1.343, 7.286, 10.965], [7.63, 9.818, 13.554], [0.694, 0.833, 10.523], [3.716, 8.704, 11.422], [3.967, 4.629, 5.234], [7.546, 1.38, 7.805], [0.984, 8.976, 9.106], [7.859, 0.184, 12.249], [3.644, 0.997, 6.716], [3.87, 9.921, 6.286], [9.304, 4.615, 6.277], [4.4, 2.643, 11.801], [1.226, 3.705, 5.526], [9.012, 5.88, 9.517], [8.681, 3.96, 11.607], [8.76, 9.914, 6.459], [3.258, 1.998, 5.47], [0.004, 10.096, 9.733], [6.652, 1.318, 12.291], [5.934, 2.164, 9.765], [8.779, 5.114, 12.743], [1.734, 2.023, 12.393], [2.073, 2.758, 8.393], [8.938, 4.944, 16.715], [3.203, 9.063, 21.944], [8.34, 3.596, 18.271], [8.498, 7.771, 19.98], [1.451, 7.949, 22.23], [1.454, 10.462, 19.914], [1.489, 2.456, 20.126], [3.009, 2.288, 18.033], [3.256, 10.08, 18.103], [6.678, 4.808, 17.912], [4.665, 5.096, 19.66], [6.696, 9.871, 18.087], [3.331, 1.098, 19.639], [3.064, 6.219, 19.552], [4.996, 2.29, 20.096], [10.202, 0.036, 23.332], [8.45, 4.134, 23.758], [4.949, 4.133, 23.766], [3.172, 7.628, 18.096], [8.453, 1.328, 23.707], [1.454, 9.388, 23.756], [4.911, 7.619, 20.119], [6.261, 7.249, 18.019], [1.483, 7.716, 20.132], [10.201, 9.063, 21.943], [8.45, 9.385, 23.758], [4.951, 6.576, 23.709], [3.203, 5.283, 23.334], [10.198, 1.286, 21.748], [3.203, 0.032, 23.335], [1.448, 6.577, 23.701], [8.478, 2.492, 20.082], [1.447, 1.329, 23.705], [10.195, 1.099, 19.614], [10.12, 6.397, 19.709], [10.254, 2.654, 18.092], [6.702, 0.034, 23.335], [3.204, 3.814, 21.944], [8.45, 2.698, 22.232], [8.502, 10.488, 19.78], [6.697, 3.814, 21.945], [3.203, 1.286, 21.752], [4.952, 9.384, 23.762], [1.565, 3.54, 18.4], [6.696, 6.537, 21.753], [1.235, 9.19, 12.972], [6.699, 9.065, 21.942], [8.501, 5.19, 19.606], [10.201, 6.536, 21.748], [8.45, 7.949, 22.232], [6.7, 5.282, 23.336], [1.506, 9.019, 18.548], [1.26, 5.134, 19.709], [8.571, 8.954, 18.303], [10.445, 7.563, 18.105], [4.93, 8.894, 18.536], [1.454, 4.135, 23.758], [3.203, 6.537, 21.751], [4.955, 1.327, 23.711], [7.045, 2.133, 17.926], [8.453, 6.574, 23.702], [7.359, 6.205, 16.537], [6.388, 6.021, 19.63], [10.202, 3.812, 21.943], [4.951, 7.946, 22.233], [1.453, 2.698, 22.231], [10.202, 5.283, 23.331], [8.276, 7.958, 16.524], [6.696, 1.042, 19.587], [4.993, 10.32, 19.925], [4.95, 2.696, 22.235], [6.7, 1.288, 21.751], [3.245, 10.229, 9.93], [3.366, 6.735, 15.947], [10.283, 10.121, 18.024], [2.512, 5.094, 17.48], [4.998, 8.108, 14.607], [5.872, 10.464, 14.996], [0.499, 5.682, 16.539], [9.809, 9.553, 14.849], [1.641, 5.445, 13.762], [4.917, 3.278, 16.737], [3.095, 8.554, 13.712], [6.136, 5.84, 14.986]]}, "structure_after_r2SCAN": {"cell_angstrom": [10.5, 10.5, 29.0], "elements": "O Si O Si O O O Si O O Si Si O O Si Si O Si O Si O O O O O O Si O O Si Si O Si O O O O O O O O O Si O Si Si Si Si O O O O O O O O Si Si O O O O Si Si O O Si O O O O Si O O Hf O Hf O O O O O O O Hf Hf O Hf O O O O O O O O O O O Hf O Hf O O O Hf Hf O Hf O Hf O O O O Hf O O O O O Hf Hf Hf O Hf O Hf O O O O O Hf Hf O Hf Hf Hf O Hf O Hf O Ag Ag O O O Tl Ag Tl Tl Tl Ag O", "tags": "100110101110011100010110001110011100100000011001011110001000101100111110121121111111111222122111222222212111222122212121222111112221211222211122111111111111", "positions_angstrom": [[9.446, 0.727, 12.387], [8.084, 5.656, 6.662], [2.458, 1.23, 7.858], [0.25, 1.599, 11.874], [4.157, 6.365, 10.016], [4.621, 7.228, 5.567], [2.513, 2.848, 9.933], [8.967, 0.831, 7.246], [4.903, 6.584, 12.434], [6.036, 8.086, 10.52], [2.823, 3.034, 11.555], [7.81, 8.662, 6.864], [7.625, 8.585, 8.497], [8.391, 6.77, 10.729], [4.632, 7.494, 11.103], [6.705, 9.243, 9.668], [8.011, 5.58, 8.29], [2.859, 3.557, 5.829], [8.404, 7.239, 6.335], [8.524, 6.687, 12.353], [5.014, 1.647, 7.305], [9.894, 7.436, 12.815], [9.974, 3.014, 11.986], [6.356, 9.006, 6.232], [0.539, 3.223, 8.027], [4.599, 8.04, 8.03], [5.991, 2.454, 11.36], [9.22, 4.419, 10.151], [7.28, 7.237, 13.174], [5.016, 5.669, 5.981], [3.93, 6.607, 8.457], [7.606, 10.166, 10.66], [1.223, 7.373, 9.327], [2.536, 4.518, 11.996], [9.648, 1.973, 6.298], [4.716, 5.544, 7.559], [9.912, 9.144, 10.898], [10.43, 6.488, 9.014], [6.643, 5.344, 5.897], [5.637, 10.237, 8.82], [2.336, 6.854, 8.214], [2.965, 3.714, 7.441], [6.07, 1.26, 8.452], [7.141, 3.599, 11.554], [5.776, 6.947, 13.753], [10.417, 3.417, 6.508], [4.815, 8.59, 6.501], [0.433, 8.329, 11.905], [9.85, 0.458, 8.541], [1.323, 7.286, 10.969], [7.681, 9.79, 13.504], [0.712, 0.844, 10.5], [3.682, 8.733, 11.352], [3.967, 4.629, 5.234], [7.546, 1.38, 7.805], [0.984, 8.976, 9.106], [7.873, 0.187, 12.221], [3.644, 0.997, 6.716], [3.87, 9.921, 6.286], [9.304, 4.615, 6.277], [4.428, 2.661, 11.792], [1.226, 3.705, 5.526], [9.015, 5.877, 9.516], [8.729, 3.962, 11.615], [8.76, 9.914, 6.459], [3.258, 1.998, 5.47], [0.012, 10.103, 9.726], [6.636, 1.287, 12.28], [5.947, 2.173, 9.76], [8.806, 5.135, 12.732], [1.782, 1.994, 12.374], [2.073, 2.758, 8.393], [8.857, 4.853, 16.524], [3.054, 8.927, 21.682], [8.202, 3.465, 18.022], [8.362, 7.629, 19.737], [1.302, 7.813, 21.968], [1.308, 10.325, 19.662], [1.337, 2.323, 19.855], [2.847, 2.141, 17.759], [3.115, 9.946, 17.851], [6.552, 4.694, 17.671], [4.527, 4.964, 19.417], [6.555, 9.764, 17.835], [3.185, 0.965, 19.372], [2.916, 6.063, 19.294], [4.846, 2.157, 19.82], [10.053, -0.1, 23.07], [8.301, 3.998, 23.496], [4.8, 3.997, 23.504], [3.048, 7.496, 17.848], [8.304, 1.192, 23.445], [1.305, 9.252, 23.494], [4.775, 7.484, 19.86], [6.173, 7.146, 17.797], [1.343, 7.573, 19.868], [10.052, 8.927, 21.681], [8.301, 9.249, 23.496], [4.802, 6.44, 23.447], [3.054, 5.147, 23.072], [10.049, 1.15, 21.486], [3.054, -0.104, 23.073], [1.299, 6.441, 23.439], [8.326, 2.36, 19.815], [1.298, 1.193, 23.443], [10.046, 0.969, 19.356], [9.978, 6.248, 19.465], [10.1, 2.51, 17.821], [6.553, -0.102, 23.073], [3.055, 3.678, 21.682], [8.301, 2.562, 21.97], [8.348, 10.358, 19.542], [6.548, 3.678, 21.683], [3.054, 1.15, 21.49], [4.803, 9.248, 23.5], [1.41, 3.391, 18.133], [6.547, 6.401, 21.491], [1.237, 9.264, 12.892], [6.55, 8.929, 21.68], [8.363, 5.047, 19.377], [10.052, 6.4, 21.486], [8.301, 7.813, 21.97], [6.551, 5.146, 23.074], [1.368, 8.891, 18.303], [1.098, 4.99, 19.451], [8.426, 8.832, 18.091], [10.298, 7.431, 17.857], [4.798, 8.762, 18.289], [1.305, 3.999, 23.496], [3.054, 6.401, 21.489], [4.806, 1.191, 23.449], [6.901, 2.012, 17.652], [8.304, 6.438, 23.44], [7.276, 6.113, 16.34], [6.245, 5.885, 19.398], [10.053, 3.676, 21.681], [4.802, 7.81, 21.972], [1.304, 2.562, 21.969], [10.053, 5.147, 23.07], [8.157, 7.882, 16.276], [6.543, 0.922, 19.319], [4.847, 10.184, 19.668], [4.801, 2.56, 21.973], [6.551, 1.152, 21.489], [3.199, 10.349, 10.005], [3.255, 6.609, 15.748], [10.13, 9.999, 17.793], [2.424, 4.95, 17.299], [4.993, 8.121, 14.565], [5.907, 10.471, 14.998], [0.411, 5.692, 16.277], [9.78, 9.516, 14.831], [1.615, 5.478, 13.658], [4.724, 3.268, 16.492], [3.079, 8.644, 13.703], [6.009, 5.751, 14.831]]}, "run_times": ["melt and quench of 2 cells with the learned potential PET-MAD, 64 runs (156 atoms): 1,989 to 6,281 s each on 4 vCPUs (AMD EPYC, Intel Xeon).", "r²SCAN relaxation, 124 runs (156 atoms): 122 to 889 s each on 16 vCPUs (AMD EPYC, Intel Xeon).", "HSE06 single point, 4 runs (156 atoms): 450 to 810 s each on 16 vCPUs (AMD EPYC, Intel Xeon)."]}